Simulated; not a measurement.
{"formula": "La2Mg2Ru", "space_group": "C2/c", "property": "Mössbauer parameters", "of": {"nucleus": "99Ru"}, "method": {"name": "r²SCAN", "program": "dft", "known_error": "In our tests its isomer shifts missed 11 measured ones by 0.06 mm/s on average, of a range of 1.9."}, "notes": ["The parameters are for atoms at rest. Velocities are for the γ ray of 89.4 keV. The coupling is eQVzz, for the excited level's tabulated quadrupole moment Q of +231 mb (Stone, IAEA, INDC(NDS)-0833, 2021).", "The isomer shift is against Ru metal, from the density at the nucleus by a straight line that is fitted to the measured shifts of 11 sites. Four of those are complex ions, which we calculated in salts of our own choice. We haven't compared this nucleus's calculated couplings with measured ones.", "Where the asymmetry is near 1, the signs and Vzz's axis say little."], "values": {"sites": {"Ru": {"isomer_shift_mm_per_s": -0.07, "quadrupole_coupling_mm_per_s": 1.21, "Vzz_1e21_V_per_m2": 15.6, "asymmetry": 0.88, "Vzz_axis": "at 22° to its shortest bond (to La)"}}}, "structure": {"cell": {"a": 12.389, "b": 6.742, "c": 6.836, "beta": 111.35}, "sites": [["La", "8f", 0.1454, 0.0932, 0.0988], ["Mg", "8f", 0.0988, 0.4065, 0.471], ["Ru", "4e", 0, 0.7614, 0.25]], "relaxed_in": "r²SCAN", "starting_structure": "a calculated one from the Alexandria database"}, "ground_state": {"method": "r²SCAN", "program": "dft", "energy_above_hull_meV_per_atom": 64, "magnetic_order": "none"}, "notes_on_the_results": {"notes": ["By Löwdin's projections, Ru's d orbitals hold 7.72 electrons, and dxy + dx²−y² − (dxz + dyz)/2 − dz² is +0.13, with z along the axis of Vzz. These counts move charge from anions to cations, so they compare only between sites with like neighbours, and to about 0.03 electron. A positive imbalance makes Vzz more positive, but uneven p orbitals, which aren't counted, often outweigh it."]}, "run_times": {"this_property": ["r²SCAN single point with electric field gradients, 2 runs (10 atoms): 23 s (768 k-points) and 46 s (1,584 k-points) on 16 vCPUs (AMD EPYC).", "r²SCAN single point (10 atoms, 360 k-points): 20 s on 16 vCPUs (AMD EPYC).", "Together these used 24 vCPU-minutes."]}}